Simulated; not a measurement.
{"formula": "TiMnPt2", "space_group": "P4/mmm", "property": "orbital make-up of the electronic states", "method": {"name": "r²SCAN, with Löwdin's projections of the states", "program": "our DFT code", "known_error": "In our tests on 61 crystals, our DFT code and VASP agreed within 0.05 eV on a centre and 1 point on a share nine times in ten, but another choice of orbitals often changes a share by 10 to 60% of itself, and typically moves a centre by 0.1 eV, or by 0.3 for an early metal's d and 0.7 for a metal's p."}, "notes": ["Our DFT code projects the states on free atoms' orbitals, made orthogonal by Löwdin's method, and our own script averages over energy, so counts and shares are approximate.", "A shell's centre is the mean energy of the middle 80% of its filled states, over all its element's atoms, and its marks are the means around their 10% and 90% points. Its count includes its share of the bonds, so a formally empty shell has one too.", "Energies are from the Fermi level, and states are counted down to −12 eV, or −17 for Ti 3d. A shell may have gaps between its marks, so its centre is a mean and needn't be a level. Weight in a distant band can pull a mark far out, and the centre too.", "Densities of states are of both spins, and are converged to about 5%, except beside narrow peaks and in dips. Those at the Fermi level are averaged over about 0.1 eV, so beside a steep edge they take in its tail.", "The rest of the states lies in shells that aren't named, such as most elements' outer s, or in no orbital, as between the atoms. Most metals' empty p shells aren't projected on, so their neighbours' counts and shares take in part of that weight.", "These states are calculated without spin–orbit coupling, which would split Pt 5d.", "The remaining notes are on the crystal's structure and ground state.", "r²SCAN can give a metal moments that are too large, or that the real one lacks, and can choose the wrong order."], "values": {"filled_shells": {"Ti 3d": {"electrons_per_atom": 2.8, "centre_eV": -2.56, "lower_mark_eV": -5.7, "upper_mark_eV": -0.3}, "Mn 3d": {"electrons_per_atom": 5.6, "centre_eV": -2.88, "lower_mark_eV": -5.2, "upper_mark_eV": -0.9}, "Pt 5d": {"electrons_per_atom": 9.0, "centre_eV": -4.15, "lower_mark_eV": -6.0, "upper_mark_eV": -2.0}}, "states_at_the_fermi_level_per_eV_per_atom": 0.74, "mean_states_per_eV_per_atom_in_ranges_from_the_fermi_level": {"−1.5 to 0 eV": 0.64, "−0.3 to 0 eV": 0.57, "0 to 0.3 eV": 0.59, "0 to 1.5 eV": 0.91}, "shares_at_the_fermi_level_percent": {"Ti 3d": 51, "Mn 3d": 25, "Pt 5d": 13, "the rest": 11}, "states_at_the_fermi_level_per_eV_per_atom_of_its_element": {"Ti 3d": 1.52, "Mn 3d": 0.74, "Pt 5d": 0.19}}, "structure": {"cell": {"a": 3.949, "c": 3.798}, "sites": [["Ti", "1a", 0, 0, 0], ["Mn", "1c", 0.5, 0.5, 0], ["Pt", "2e", 0, 0.5, 0.5]], "relaxed_in": "r²SCAN", "starting_structure": "a calculated one from the Open Quantum Materials Database"}, "ground_state": {"method": "r²SCAN", "program": "our DFT code", "energy_above_hull_meV_per_atom": 18, "magnetic_order": "ferrimagnetic"}, "notes_on_the_results": {"notes": ["Within 1.5 eV of the Fermi level the density of states, per eV and atom and averaged over about 0.1 eV, is highest (1.64) at +1.15 eV. Within 1.5 eV of the Fermi level it is lowest (0.40) at +0.35 eV."]}, "run_times": {"this_property": ["Our DFT code, r²SCAN single point with density of states (4 atoms, 9×9×9 k-mesh, 17×17×17 k-mesh for the density of states, spin-polarised): 57 s on 4 vCPUs (Intel Xeon)."]}}